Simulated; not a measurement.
{"formula": "TiO", "space_group": "P-6m2", "property": "band gap", "method": {"name": "HSE06, without phonons or spin–orbit coupling", "program": "dft", "known_error": "In our tests HSE06 closed several narrow gaps, of up to 0.3 eV, and an optical one of 0.75 eV. A zero can also be false where the real crystal has a lower symmetry."}, "notes": ["No moments were allowed, so a gap that needs them would be missed.", "The calculation keeps the crystal's symmetry, so it could miss a gap that needs orbitals or charges to order, or atoms to pair.", "The remaining notes are on the crystal's structure and ground state.", "A real form can lie above another if it is made at high pressure or temperature. DFT can also misrank two forms, as r²SCAN puts rutile above anatase, and hcp Co above bcc."], "caution": "The crystal's structure or ground state is in some doubt; see the notes after the results.", "structure": {"cell": {"a": 2.813, "c": 2.823}, "sites": [["Ti", "1a", 0, 0, 0], ["O", "1d", "1/3", "2/3", 0.5]], "relaxed_in": "r²SCAN+U (U = 1.4 eV on Ti)", "starting_structure": "a calculated one from the Open Quantum Materials Database"}, "values": {"band_gap_eV": 0.0}, "ground_state": {"method": "r²SCAN+U", "program": "dft", "energy_above_hull_meV_per_atom": 96, "band_gap_eV": 0.0, "magnetic_order": "none"}, "notes_on_the_results": {"notes": ["The valence and conduction bands overlap, by at least 0.08 eV.", "The remaining notes are on the crystal's structure and ground state.", "Another structure of this formula, one from the Materials Project in space group P-62m, lies 83 meV per atom below the crystal.", "The lowest calculated mixture of competing phases rests on the fitted energy of Ti, with which that metal's compounds are usually off by 0.1 eV for each of its atoms, and seldom by over 0.3. Alloys and other metal-rich compounds of Ti are left out in r²SCAN+U, and one of them might lower the mixture.", "The crystal comes out as a metal with its U, which suits insulators: a U favours moments, and an order of charges or orbitals that would open a gap can be missed."]}, "run_times": {"this_property": ["HSE06 single point with band energies (2 atoms, 10×10×10 k-mesh, bands at 6 k-points): 11 s on 16 vCPUs (AMD EPYC).", "HSE06 single point (2 atoms, 10×10×10 k-mesh): 7 s on 16 vCPUs (AMD EPYC).", "Together these used 4.8 vCPU-minutes."]}}